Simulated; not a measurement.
{"formula": "Lu2RuRh", "space_group": "Fm-3m", "property": "optical response and colour of a metal", "method": {"name": "r²SCAN", "program": "dft", "known_error": "In our tests on 21 metals, its reflectance near 633 nm missed the measured one by 4 percentage points in the median, but by 19 to 28 in copper, TiN and AuAl₂, and in an earlier test by 38 in VN."}, "notes": ["The spectrum is that of independent particles, without local fields or spin–orbit coupling. The free electrons' damping isn't calculated, but taken as 0.1 eV. The transitions between bands are smeared by 0.1 eV, and their lifetimes, which would smooth peaks and dips, are left out.", "A reflectance is a flat surface's at normal incidence, and the colour is that of its mirror reflection in daylight. They and ε are means over polarisations. The film is free-standing and has that mean ε, and the sunlight is AM1.5G. The sphere is far smaller than the wavelength, and a value for a range is a mean over photon energy. The dip is the lowest clear local minimum from 390 to 750 nm, and its place is only rough.", "The lowest plasmon is taken as the first energy at which ε₁ rises through zero with an ε₂ under 2, or under 5 if that zero is sharp. The strongest peak of energy loss can lie far higher. Over 8 eV ε₁ often grazes zero, so the plasmon can be many eV wide, and another zero could have counted. Its energy hasn't been tested against measurement."], "structure": {"cell": {"a": 6.639}, "sites": [["Lu", "8c", 0.25, 0.25, 0.25], ["Ru", "4a", 0, 0, 0], ["Rh", "4b", 0.5, 0.5, 0.5]], "relaxed_in": "r²SCAN", "starting_structure": "a calculated one from the Materials Project"}, "values": {"unscreened_plasma_energy_of_free_electrons_eV": 6.26, "lowest_plasmon_eV": 11.58, "interband_onset_eV": null, "reflectance_percent": {"450 nm": 35, "550 nm": 40, "633 nm": 56, "650 nm": 58}, "permittivity_at_633_nm": {"ε1": -5.2, "ε2": 9.5}, "dip_in_reflectance": {"wavelength_nm": 400, "reflectance_percent": 32}, "interband_ε2": {"0.5 eV": 28, "0.75 eV": 37, "1 eV": 15, "1.25 eV": 17, "1.5 eV": 16, "2 eV": 8.6, "3 eV": 7.5, "5 eV": 15}, "plasmonic_quality_−ε1/ε2_at_633_nm": 0.54, "colour_CIELAB": {"L*": 71, "a*": 9, "b*": 9, "C*": 13}, "sunlight_absorbed_by_an_opaque_piece_percent": 40, "daylight_through_a_10_nm_film_percent": 45, "absorption_of_a_small_sphere_in_water_um2_per_um3": {"400 to 700 nm": 24, "700 to 1350 nm": 6.4}, "mean_interband_ε2_from_800_to_2500_nm": 23}, "ground_state": {"method": "r²SCAN", "program": "dft", "energy_above_hull_meV_per_atom": 0, "magnetic_order": "none"}, "notes_on_the_results": {"notes": ["The mean ε₁ first rises through zero at 2.29 eV, but with an ε₂ of 8.0 that is too damped to count as a plasmon. The lowest zero that is sharp, or has little loss, is the plasmon at 11.58 eV.", "Up to 8 eV, the mean ε₂ of the transitions between bands has local peaks of 42 at 0.7 eV and 16 at 4.9 eV. It is already over 1 at 0.3 eV, the lowest energy that is looked at, so no onset is given. A clear window, in which it stays under 1 just above the plasmon, is looked for only where the plasmon lies under 5 eV.", "Between 0.5 and 5 eV, a small sphere of it in water absorbs with its most prominent peak at 2.16 eV, where its cross-section for each volume is 28 μm² per μm³ and ε is −1.9 + 8.0i. By 5 eV that cross-section has risen further, to 34. The sphere's plasmon needs ε₁ near −3.5 and a small ε₂."]}, "run_times": {"this_property": ["r²SCAN single point with independent-particle optics (4 atoms, 9×9×9 k-mesh, 85 bands, k·p interpolation between the k-points): 34 s on 4 vCPUs (Intel Xeon)."]}}